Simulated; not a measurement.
{"formula": "ScCo4Cu", "space_group": "F-43m", "property": "relaxed structure and formation energy", "method": {"name": "r²SCAN", "program": "dft", "known_error": "On magnetic metals in our tests, it missed measured formation enthalpies by 0.08 eV per atom and volumes by 2% on average. Its competing phases and elements may have used any of our builds. Put on one zero, their energies agreed within 0.13 meV per atom in nine of ten, but about one magnetic run in fifty ended in another state."}, "notes": ["A learned potential took the relaxation's first steps, and DFT finished it. No distortion of lower symmetry was looked for, except any that an order of spins or orbitals brings, so the crystal may be unstable against one.", "The hull is built from a list of measured and predicted phases of these elements, in the same method. Most of those were relaxed by a learned potential and then loosely by DFT, which in a few left the potential's cell as it was.", "In our tests the cohesive energies of 22 transition metals missed by 0.4 eV per atom on average, and a compound carries its elements' errors in proportion.", "The states at the Fermi level are averaged over about 0.1 eV.", "The formation energy is relative to hcp Sc (ferromagnetic in r²SCAN, unlike the real metal; the moments lower that metal by about 40 meV per Sc atom), ferromagnetic fcc Co (lower in r²SCAN than its usual form) and fcc Cu.", "Our list of phases has no other structure of this formula, so none was compared.", "r²SCAN puts the magnetic metals Cr, Fe and Co too low in energy beside many of their compounds, so one that has been made can seem unstable, most of all where that element is among its competing phases. In our tests, the formation energies of CoSb, Co₂P, Zr₂Co, HfCo₂, FeGe, FeSi and Cr₃Si lay about 0.1 to 0.2 eV per atom above measured ones, but those of Pt's alloys with Cr or Fe (CrPt₃, FePt, FePt₃ and Fe₃Pt) lay about as far below.", "r²SCAN can give a metal moments that are too large, or that the real one lacks, and can choose the wrong order."], "values": {"formation_energy_eV_per_atom": -0.082, "energy_above_hull_meV_per_atom": 71, "cohesive_energy_eV_per_atom": 4.55, "band_gap_eV": 0.0, "states_at_fermi_level_per_eV_per_atom": 0.74, "unenhanced_sommerfeld_coefficient_mJ_per_K2_per_mol_of_atoms": 1.73, "density_g_per_cm3": 7.52, "volume_Å3_per_atom": 12.68, "magnetic_order": "ferromagnetic", "kind_of_order_is_decided_in_this_method": true, "net_moment_μB_per_formula_unit": 5.97, "dimensions_of_bonding": 3, "is_polar": false, "nearest_neighbours_Å": {"Co–Co": 2.38, "Co–Cu": 2.79, "Sc–Co": 2.79}, "neighbours": {"Sc": "12 Co at 2.79 Å and 4 Cu at 2.91 Å", "Co": "6 Co at 2.38 Å, 3 Sc at 2.79 Å and 3 Cu at 2.79 Å [icosahedron]", "Cu": "12 Co at 2.79 Å and 4 Sc at 2.91 Å"}, "lowest_mixture_of_other_formulas": [{"formula": "Sc2Co3Cu4", "space_group": "Fmmm", "share_of_atoms": 0.375, "formation_energy_eV_per_atom": -0.224, "structure_is_by_analogy": true}, {"formula": "Co", "share_of_atoms": 0.375}, {"formula": "ScCo2", "space_group": "Fd-3m", "share_of_atoms": 0.25, "formation_energy_eV_per_atom": -0.275, "structure_is_from": "the Materials Project"}], "energy_above_that_mixture_meV_per_atom": 71}, "structure": {"cell": {"a": 6.726}, "sites": [["Sc", "4a", 0, 0, 0], ["Co", "16e", 0.625, 0.625, 0.625], ["Cu", "4c", 0.25, 0.25, 0.25]], "relaxed_in": "r²SCAN", "before_relaxation": {"source": "a calculated one from the Alexandria database", "space_group": "F-43m", "cell": {"a": 6.753}, "sites": [["Sc", "4a", 0, 0, 0], ["Co", "16e", 0.6245, 0.6245, 0.6245], ["Cu", "4c", 0.25, 0.25, 0.25]]}}, "run_times": {"relaxation_and_ground_state": ["The learned potential PET-OMat, first guess at the structure, which DFT may not use (6 atoms): 9 s on 4 vCPUs (AMD EPYC).", "r²SCAN single point, 2 runs (6 atoms, spin-polarised): 12 s (5×5×5 k-mesh) and 18 s (8×8×8 k-mesh, light settings) on 4 vCPUs (AMD EPYC).", "r²SCAN relaxation (6 atoms, 8×8×8 k-mesh, spin-polarised, 6 steps): 20 s on 4 vCPUs (AMD EPYC).", "r²SCAN relaxation, 2 runs (12 atoms, 256 k-points, spin-polarised): 21 s (7 steps) and 24 s (5 steps) on 16 vCPUs (AMD EPYC).", "r²SCAN single point, 9 runs: from 6 s (6 atoms, 8×8×8 k-mesh, light settings) to 49 s (12 atoms, 256 k-points, spin-polarised, light settings) on 4 vCPUs (AMD EPYC), summing to 4.4 min.", "r²SCAN single point (12 atoms, 784 k-points, spin-polarised): 18 s on 16 vCPUs (AMD EPYC).", "r²SCAN single point with band energies (6 atoms, 11×11×11 k-mesh, bands at 108 k-points, spin-polarised): 25 s on 4 vCPUs (AMD EPYC).", "Together these used 40 vCPU-minutes."]}}